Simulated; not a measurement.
{"formula": "CsSnI3", "space_group": "Pnma", "property": "formation and cohesive energy", "units": {"formation energy": "eV per atom", "cohesive energy": "eV per atom"}, "notes": ["These energies are for 0 K, without zero-point motion, and without spin–orbit coupling unless their method names it.", "The starting structure is a calculated one from the Materials Project, with 20 atoms in the primitive cell.", "Two forms have this group. This is the black perovskite, and the yellow form is calculated apart.", "A method without structure_from relaxed the crystal itself. Its time sums all of its runs on this crystal, with any search of magnetic orders. A method with structure_from starts from that ground state, whose runs its time leaves out, and so does one with relaxed_again_from, which then relaxes the crystal by its own method. Runs on elements and free atoms, which many crystals share, are mostly left out too. Machines differ, so like runs' times can differ severalfold. K-points are counted before symmetry."], "caution": "Some of these results are doubtful; see the notes after them.", "calculated": {"the local density approximation": [{"method": "LDA", "program": "our DFT code", "notes": ["Its PAW files were made for PBE, and in tests two programs' LDA formation energies typically differed by 0.01 eV per atom, and by 0.02 in oxides."], "caution": "Some of these results are doubtful; see the notes after them.", "values": {"formation energy": -0.936}, "vCPU_hours": 1.0, "longest_run": "Our DFT code, LDA single point (20 atoms, 18 k-points, spin-polarised): 2.2 min on 4 vCPUs (Intel Xeon)"}], "GGAs": [{"method": "AM05", "program": "VASP 6.6.1", "caution": "Some of these results are doubtful; see the notes after them.", "values": {"formation energy": -0.931}}, {"method": "BLYP", "program": "our DFT code", "caution": "Some of these results are doubtful; see the notes after them.", "values": {"formation energy": -0.994}, "vCPU_hours": 0.75, "longest_run": "Our DFT code, BLYP single point (20 atoms, 18 k-points, spin-polarised): 2.5 min on 4 vCPUs (Intel Xeon)"}, {"method": "PBE", "program": "VASP 6.6.1", "caution": "Some of these results are doubtful; see the notes after them.", "values": {"formation energy": -0.965}}, {"method": "PBE", "program": "our DFT code", "caution": "Some of these results are doubtful; see the notes after them.", "values": {"formation energy": -0.967}, "vCPU_hours": 0.59, "longest_run": "Our DFT code, PBE single point (20 atoms, 18 k-points, spin-polarised): 2.0 min on 4 vCPUs (Intel Xeon)"}, {"method": "PBEsol", "program": "our DFT code", "caution": "Some of these results are doubtful; see the notes after them.", "values": {"formation energy": -0.94}, "vCPU_hours": 0.86, "longest_run": "Our DFT code, PBEsol single point (20 atoms, 18 k-points, spin-polarised): 2.2 min on 4 vCPUs (Intel Xeon)"}, {"method": "PBEsol", "program": "VASP 6.6.1", "caution": "Some of these results are doubtful; see the notes after them.", "values": {"formation energy": -0.937}}, {"method": "revPBE", "program": "our DFT code", "caution": "Some of these results are doubtful; see the notes after them.", "values": {"formation energy": -0.954}, "vCPU_hours": 0.79, "longest_run": "Our DFT code, revPBE single point (20 atoms, 18 k-points, spin-polarised): 2.0 min on 4 vCPUs (Intel Xeon)"}, {"method": "RPBE", "program": "our DFT code", "values": {"formation energy": -0.957}, "vCPU_hours": 0.75, "longest_run": "Our DFT code, RPBE single point (20 atoms, 18 k-points, spin-polarised): 2.3 min on 4 vCPUs (Intel Xeon)"}], "GGAs with dispersion forces": [{"method": "BEEF-vdW", "program": "VASP 6.6.1", "caution": "Some of these results are doubtful; see the notes after them.", "values": {"formation energy": -1.004}}, {"method": "optB86b-vdW", "program": "VASP 6.6.1", "caution": "Some of these results are doubtful; see the notes after them.", "values": {"formation energy": -0.977}}, {"method": "optB88-vdW", "program": "VASP 6.6.1", "caution": "Some of these results are doubtful; see the notes after them.", "values": {"formation energy": -1.005}}, {"method": "PBE+D3", "program": "our DFT code", "caution": "Some of these results are doubtful; see the notes after them.", "values": {"formation energy": -0.957}, "vCPU_hours": 0.94, "longest_run": "Our DFT code, PBE+D3 single point (20 atoms, 18 k-points, spin-polarised): 2.2 min on 4 vCPUs (Intel Xeon)"}, {"method": "rev-vdW-DF2", "program": "VASP 6.6.1", "caution": "Some of these results are doubtful; see the notes after them.", "values": {"formation energy": -0.971}}, {"method": "revPBE+D3", "program": "our DFT code", "caution": "Some of these results are doubtful; see the notes after them.", "values": {"formation energy": -0.944}, "vCPU_hours": 1.3, "longest_run": "Our DFT code, revPBE+D3 single point (20 atoms, 18 k-points, spin-polarised): 2.4 min on 4 vCPUs (Intel Xeon)"}, {"method": "rVV10", "program": "VASP 6.6.1", "caution": "Some of these results are doubtful; see the notes after them.", "values": {"formation energy": -0.973}}, {"method": "vdW-DF-cx", "program": "VASP 6.6.1", "caution": "Some of these results are doubtful; see the notes after them.", "values": {"formation energy": -0.96}}, {"method": "vdW-DF2", "program": "VASP 6.6.1", "caution": "Some of these results are doubtful; see the notes after them.", "values": {"formation energy": -1.035}}, {"method": "vdW-DF3-opt2", "program": "VASP 6.6.1", "caution": "Some of these results are doubtful; see the notes after them.", "values": {"formation energy": -0.963}}], "meta-GGAs": [{"method": "LAK", "program": "VASP 6.6.1", "caution": "Some of these results are doubtful; see the notes after them.", "values": {"formation energy": -1.008}}, {"method": "MS2", "program": "VASP 6.6.1", "caution": "Some of these results are doubtful; see the notes after them.", "values": {"formation energy": -0.968}}, {"method": "r²SCAN", "program": "our DFT code", "caution": "Some of these results are doubtful; see the notes after them.", "values": {"formation energy": -1.063, "cohesive energy": 2.61}, "vCPU_hours": 0.78, "longest_run": "Our DFT code, r²SCAN relaxation (20 atoms, 24 k-points, 8 steps): 60 s on 16 vCPUs (Intel Xeon)"}, {"method": "r²SCAN", "program": "VASP 6.6.1", "caution": "Some of these results are doubtful; see the notes after them.", "values": {"formation energy": -1.066, "cohesive energy": 2.6}}, {"method": "r²SCAN", "program": "ABINIT 10.8.3", "caution": "Some of these results are doubtful; see the notes after them.", "values": {"formation energy": -1.068}}, {"method": "r²SCAN+D3", "program": "our DFT code", "caution": "Some of these results are doubtful; see the notes after them.", "values": {"formation energy": -1.06}, "vCPU_hours": 1.1, "longest_run": "Our DFT code, r²SCAN+D3 single point (20 atoms, 18 k-points, spin-polarised): 3.1 min on 4 vCPUs (Intel Xeon)"}, {"method": "r²SCAN+D4", "program": "our DFT code", "caution": "Some of these results are doubtful; see the notes after them.", "values": {"formation energy": -1.057}, "vCPU_hours": 1.0, "longest_run": "Our DFT code, r²SCAN+D4 single point (20 atoms, 18 k-points, spin-polarised): 2.5 min on 4 vCPUs (Intel Xeon)"}, {"method": "r²SCAN+rVV10", "program": "our DFT code", "caution": "Some of these results are doubtful; see the notes after them.", "values": {"formation energy": -1.055, "cohesive energy": 2.78}, "vCPU_hours": 0.87, "longest_run": "Our DFT code, r²SCAN+rVV10 relaxation (20 atoms, 24 k-points, 6 steps): 36 s on 16 vCPUs (Intel Xeon)"}, {"method": "SCAN", "program": "VASP 6.6.1", "caution": "Some of these results are doubtful; see the notes after them.", "values": {"formation energy": -1.009}}, {"method": "r²SCAN+rVV10, corrected for spin–orbit coupling", "program": "our DFT code", "structure_from": "r²SCAN+rVV10", "spin_orbit_shift_from": {"formation energy": "r²SCAN+rVV10+SOC in our DFT code"}, "caution": "Some of these results are doubtful; see the notes after them.", "values": {"formation energy": -1.038}, "vCPU_hours": 0.17, "longest_run": "Our DFT code, r²SCAN+rVV10+SOC single point with band energies (20 atoms, 18 k-points, bands at 11 k-points): 39 s on 16 vCPUs (AMD EPYC)"}, {"method": "r²SCAN, corrected for spin–orbit coupling", "program": "our DFT code", "structure_from": "r²SCAN", "spin_orbit_shift_from": {"formation energy": "r²SCAN+SOC in our DFT code"}, "caution": "Some of these results are doubtful; see the notes after them.", "values": {"formation energy": -1.047}, "vCPU_hours": 0.18, "longest_run": "Our DFT code, r²SCAN+SOC single point with band energies (20 atoms, 18 k-points, bands at 11 k-points): 41 s on 16 vCPUs (AMD EPYC)"}], "hybrid functionals": [{"method": "B3LYP", "program": "our DFT code", "caution": "Some of these results are doubtful; see the notes after them.", "values": {"formation energy": -1.064}, "vCPU_hours": 1.6, "longest_run": "Our DFT code, r²SCAN single point (20 atoms, 8 k-points): 63 s on 4 vCPUs (Intel Xeon)"}, {"method": "HSE06", "program": "our DFT code", "caution": "Some of these results are doubtful; see the notes after them.", "values": {"formation energy": -1.029}, "vCPU_hours": 1.6, "longest_run": "Our DFT code, r²SCAN relaxation (20 atoms, 24 k-points, 8 steps): 60 s on 16 vCPUs (Intel Xeon)"}, {"method": "HSE06", "program": "VASP 6.6.1", "caution": "Some of these results are doubtful; see the notes after them.", "values": {"formation energy": -1.034}}, {"method": "HSE06+D3", "program": "our DFT code", "caution": "Some of these results are doubtful; see the notes after them.", "values": {"formation energy": -1.041}, "vCPU_hours": 2.5, "longest_run": "Our DFT code, HSE06+D3 relaxation (20 atoms, 12 k-points, 4 steps): 2.0 min on 32 vCPUs (Intel Xeon)"}, {"method": "HSEsol", "program": "our DFT code", "caution": "Some of these results are doubtful; see the notes after them.", "values": {"formation energy": -1.02}, "vCPU_hours": 9.5, "longest_run": "Our DFT code, HSEsol relaxation (20 atoms, 8 k-points, 7 steps): 11 min on 32 vCPUs (AMD EPYC)"}, {"method": "PBE0", "program": "our DFT code", "caution": "Some of these results are doubtful; see the notes after them.", "values": {"formation energy": -1.039}, "vCPU_hours": 2.3, "longest_run": "Our DFT code, r²SCAN single point with band energies (20 atoms, 24 k-points, bands at 4 k-points): 97 s on 4 vCPUs (Intel Xeon)"}, {"method": "r²SCAN0", "program": "our DFT code", "caution": "Some of these results are doubtful; see the notes after them.", "values": {"formation energy": -1.092}, "vCPU_hours": 2.7, "longest_run": "Our DFT code, r²SCAN relaxation (20 atoms, 8 k-points, 5 steps): 1.9 min on 4 vCPUs (Intel Xeon)"}, {"method": "r²SCANh", "program": "our DFT code", "caution": "Some of these results are doubtful; see the notes after them.", "values": {"formation energy": -1.079}, "vCPU_hours": 2.5, "longest_run": "Our DFT code, r²SCAN relaxation (20 atoms, 8 k-points, 5 steps): 1.9 min on 4 vCPUs (Intel Xeon)"}, {"method": "HSE06, corrected for spin–orbit coupling", "program": "our DFT code", "structure_from": "HSE06", "spin_orbit_shift_from": {"formation energy": "r²SCAN+SOC in our DFT code"}, "caution": "Some of these results are doubtful; see the notes after them.", "values": {"formation energy": -1.013}, "vCPU_hours": 0.97, "longest_run": "Our DFT code, HSE06+SOC single point (20 atoms, 4 k-points): 84 s on 32 vCPUs (Intel Xeon)"}]}, "without_a_value": [{"methods": ["revTPSS in VASP"], "why": "Our set-up doesn't run it."}, {"methods": ["r²SCAN-L in VASP"], "why": "Our set-up doesn't run it."}, {"methods": ["OFR2 in VASP"], "why": "Our set-up doesn't run it."}], "notes_on_the_results": {"notes_on_several_methods": [{"methods": ["LDA", "AM05", "BLYP", "PBE", "PBEsol", "revPBE", "BEEF-vdW", "optB86b-vdW", "optB88-vdW", "PBE+D3", "rev-vdW-DF2", "revPBE+D3", "rVV10", "vdW-DF-cx", "vdW-DF2", "vdW-DF3-opt2", "LAK", "MS2", "r²SCAN", "r²SCAN+D3", "r²SCAN+D4", "r²SCAN+rVV10", "SCAN", "r²SCAN+rVV10, corrected for spin–orbit coupling", "r²SCAN, corrected for spin–orbit coupling", "B3LYP", "HSE06", "HSE06+D3", "HSEsol", "PBE0", "r²SCAN0", "r²SCANh", "HSE06, corrected for spin–orbit coupling"], "note": "Its relaxation moved far from the starting structure, so its bonding may differ from the real crystal's."}]}}